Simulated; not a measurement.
{"formula": "ZrPtZn", "space_group": "Pnma", "property": "optical response and colour of a metal", "method": {"name": "r²SCAN", "program": "dft", "known_error": "In our tests on 21 metals, its reflectance near 633 nm missed the measured one by 4 percentage points in the median, but by 19 to 28 in copper, TiN and AuAl₂, and in an earlier test by 38 in VN."}, "notes": ["The spectrum is that of independent particles, without local fields or spin–orbit coupling. The free electrons' damping isn't calculated, but taken as 0.1 eV. The transitions between bands are smeared by 0.1 eV, and their lifetimes, which would smooth peaks and dips, are left out.", "A reflectance is a flat surface's at normal incidence, and the colour is that of its mirror reflection in daylight. They and ε are means over polarisations. The film is free-standing and has that mean ε, and the sunlight is AM1.5G. The sphere is far smaller than the wavelength, and a value for a range is a mean over photon energy.", "The lowest plasmon is taken as the first energy at which ε₁ rises through zero with an ε₂ under 2, or under 5 if that zero is sharp. The strongest peak of energy loss can lie far higher. Over 8 eV ε₁ often grazes zero, so the plasmon can be many eV wide, and another zero could have counted. Its energy hasn't been tested against measurement."], "caution": "The crystal's structure or ground state is in some doubt; see the notes after the results.", "structure": {"cell": {"a": 6.502, "b": 4.229, "c": 7.601}, "sites": [["Zr", "4c", 0.0208, 0.25, 0.1874], ["Pt", "4c", 0.2431, 0.25, 0.8911], ["Zn", "4c", 0.1433, 0.25, 0.564]], "relaxed_in": "r²SCAN", "starting_structure": "a calculated one from the Alexandria database"}, "values": {"unscreened_plasma_energy_of_free_electrons_eV": 3.75, "least_unscreened_plasma_energy_over_polarisations_eV": 2.9, "polarisation_of_plasmon_and_onset": "along b", "lowest_plasmon_eV": 14.53, "interband_onset_eV": null, "reflectance_percent": {"450 nm": 50, "550 nm": 54, "633 nm": 58, "650 nm": 59}, "permittivity_at_633_nm": {"ε1": -3.5, "ε2": 19}, "interband_ε2": {"0.5 eV": 69, "0.75 eV": 65, "1 eV": 47, "1.25 eV": 35, "1.5 eV": 27, "2 eV": 18, "3 eV": 13, "5 eV": 7.8}, "plasmonic_quality_−ε1/ε2_at_633_nm": 0.19, "colour_CIELAB": {"L*": 79, "a*": 2, "b*": 5, "C*": 5}, "sunlight_absorbed_by_an_opaque_piece_percent": 39, "daylight_through_a_10_nm_film_percent": 26, "width_of_hyperbolic_range_eV": 0.0, "absorption_of_a_small_sphere_in_water_um2_per_um3": {"400 to 700 nm": 17, "700 to 1350 nm": 4.4}, "mean_interband_ε2_from_800_to_2500_nm": 48}, "ground_state": {"method": "r²SCAN", "program": "dft", "energy_above_hull_meV_per_atom": 38, "magnetic_order": "none"}, "notes_on_the_results": {"notes": ["The free electrons' plasma energy is 3.75 eV (4.0 along a, 4.2 along b and 2.9 along c). The plasmon is given for light polarised along b, where the crystal conducts best. That polarisation's ε₁ first rises through zero at 2.17 eV, but with an ε₂ of 12 that is too damped to count as a plasmon. The lowest zero that is sharp, or has little loss, is the plasmon at 14.53 eV.", "For light polarised along b, the ε₂ of the transitions between bands is already over 1 at 0.3 eV, the lowest energy that is looked at, so no onset is given. A clear window, in which it stays under 1 just above the plasmon, is looked for only where the plasmon lies under 5 eV.", "At 633 nm, by axis, ε is −12 + 19i along a, −3.8 + 12i along b and 5.0 + 26i along c. Depending on the polarisation, it reflects 67% along a, 53% along b and 55% along c, a contrast of 14 points.", "The absorption of a small sphere of it in water has no strong, clear peak between 0.5 and 5 eV, but rises to 64 μm² per μm³ by 5 eV. The sphere's plasmon needs ε₁ near −3.5 and a small ε₂.", "From 1.03 eV to 3.48 eV, ε₁ is negative for one polarisation and positive for another, and that is the widest of several such stretches. But to count as hyperbolic it has to be larger in size than ε₂ in both, and no such range is 0.05 eV wide. Within that stretch it comes nearest at 1.84 eV, where ε is −13 + 21i along a, −7.3 + 13i along b and 5.9 + 25i along c.", "The remaining notes are on the crystal's structure and ground state.", "The crystal lies 38 meV per atom above another structure of this formula, one from Alexandria in space group Cmcm."]}, "run_times": {"this_property": ["r²SCAN single point with independent-particle optics (12 atoms, 280 k-points, 140-point k-mesh for the optics, 188 bands, k·p interpolation between the k-points): 3.0 min on 4 vCPUs (Intel Xeon)."]}}